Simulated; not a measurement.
{"formula": "LaScPd2Si2", "space_group": "P-3m1", "property": "electric field gradients and quadrupole couplings", "method": {"name": "r²SCAN", "program": "our DFT code", "known_error": "In our tests on 74 crystals, 83 quadrupole couplings of various elements lay typically 10% from the measured ones, and within 25% four times in five, though small ones can be far off."}, "notes": ["The gradients are for atoms at rest. Vzz is the tensor's principal value of largest size. A coupling is the size of eQVzz/h, for the isotope's tabulated quadrupole moment Q (Stone, IAEA, INDC(NDS)-0833, 2021).", "The gradient at Pd is what is left of large parts that cancel. In our repeats of gradients over 0.3 × 10²¹ V/m² that passed our other checks, our DFT code's and VASP's sizes differed by over a quarter at 3 of 36 sites of Pd and 12 of 55 of Pt."], "caution": "Some of these results are doubtful; see the notes after them.", "values": {"sites": {"La": {"Vzz_1e21_V_per_m2": -4.64, "asymmetry": 0.0, "isotope": "139La", "quadrupole_coupling_size_MHz": 23.1, "highest_NQR_line_MHz": 4.96}, "Sc": {"Vzz_1e21_V_per_m2": 2.08, "asymmetry": 0.0, "Vzz_axis": "along c", "isotope": "45Sc", "quadrupole_coupling_size_MHz": 11.1, "highest_NQR_line_MHz": 2.37}, "Pd": {"Vzz_1e21_V_per_m2": 9.55, "asymmetry": 0.0, "isotope": "105Pd", "quadrupole_coupling_size_MHz": 152, "highest_NQR_line_MHz": 45.7}, "Si": {"Vzz_1e21_V_per_m2": 3.17, "asymmetry": 0.0}}}, "structure": {"cell": {"a": 4.32, "c": 7.181}, "sites": [["La", "1a", 0, 0, 0], ["Sc", "1b", 0, 0, 0.5], ["Pd", "2d", "1/3", "2/3", 0.3192], ["Si", "2d", "1/3", "2/3", 0.7074]], "relaxed_in": "r²SCAN", "starting_structure": "a guess, made by putting other elements into a known structure and scaling its cell"}, "ground_state": {"method": "r²SCAN", "program": "our DFT code", "energy_above_hull_meV_per_atom": 0, "magnetic_order": "none"}, "notes_on_the_results": {"notes": ["At La, Pd and Si, a coarser mesh of k-points may change the gradient by up to a quarter, or by 0.04 × 10²¹ V/m² where it is small."]}, "run_times": {"this_property": ["Our DFT code, r²SCAN single point with electric field gradients (6 atoms, 3,600 k-points): 12 s on 16 vCPUs (AMD EPYC).", "Our DFT code, r²SCAN single point with electric field gradients (6 atoms, 1,944 k-points): 23 s on 4 vCPUs (AMD EPYC).", "Together these used 4.7 vCPU-minutes."]}}